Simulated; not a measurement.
{"formula": "Y8SiTe4S3", "space_group": "R-3m", "property": "Bader charges", "method": {"name": "r²SCAN+rVV10, with Bader's analysis of the density", "program": "our DFT code", "known_error": "In our tests on over 100 crystals, our DFT code's and VASP's mean charges of an element differed by 0.01 e in the median, and by about 0.3 e at most, in perchlorates, where our DFT code's match a calculation with all the electrons."}, "notes": ["A Bader charge is not an oxidation state: in a salt it's usually smaller, and in an alloy it also counts how the atoms share the space.", "Our own script averages the atoms' charges, and gives any maximum of the density on a bond between two like atoms of a non-metal or metalloid to those atoms.", "Electrons between the atoms, as in an electride, count as an atom's unless the density has a maximum there.", "The values leave out spin–orbit coupling."], "values": {"mean_charges_e": {"Y": 1.68, "Si": -2.34, "Te": -1.43, "S": -1.78}, "mean_basin_volumes_Å3": {"Y": 16.3, "Si": 33.5, "Te": 39.1, "S": 28.3}}, "structure": {"cell": {"a": 8.181, "c": 20.987}, "sites": [["Y", "6c", 0, 0, 0.2647], ["Y", "18h", 0.1662, 0.8338, 0.0699], ["Si", "3a", 0, 0, 0], ["Te", "3b", 0, 0, 0.5], ["Te", "9d", 0.5, 0, 0.5], ["S", "9e", 0.5, 0, 0]], "relaxed_in": "r²SCAN+rVV10", "starting_structure": "a calculated one from the Alexandria database"}, "ground_state": {"method": "r²SCAN+rVV10", "program": "our DFT code", "energy_above_hull_meV_per_atom": 20, "magnetic_order": "none"}, "run_times": {"this_property": ["Our DFT code, r²SCAN+rVV10 single point with Bader charges (16 atoms, 8×8×8 k-mesh): 18 s on 16 vCPUs (AMD EPYC)."]}}